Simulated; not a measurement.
{"title": "Diffusion of Ta through Zr, by vacancies", "series": ["Guests in Zr, on the host's site", "Ta in elemental metals, on the host's site"], "method": "Plane-wave PAW DFT in our DFT code, in a neutral periodic cell of the ideal crystal, of fixed size, at 0 K, with no zero-point energy or spin–orbit coupling. The learned potential PET-MAD-S 1.6 proposed starting structures, and gives none of the values. r²SCAN relaxed them with quicker settings: a 2×2×2 k-mesh, a smearing of 0.2 eV, coarser grids, larger cores for a host's late metals, and plane waves that fade out around 390 eV. r²SCAN's energies are single points at those structures, on a 5×5×4 mesh (interpolated from a coarser one) with that cutoff at 390 eV and a search for lower electronic and magnetic states, and are extrapolated from a smearing of 0.1 eV to none. PBEsol, RPBE and optB86b-vdW gave single points on the coarse mesh, with spin only where r²SCAN has moments and with those structures stretched to each one's own lattice, and take r²SCAN's correction for the mesh. Tantalum has 13 valence electrons.", "search": "The potential found 9 forms and tried 41 paths between them. r²SCAN then made 10 relaxations, screened the saddles that could matter by single points, and made 5 climbing-image elastic bands, from bent starts. No saddle's vibrations were calculated. The search allows one vacancy, within 5.8 Å of the guest, and at most one host atom on a wrong site, so it leaves out clusters of vacancies. This is diffusion through the perfect lattice, while in a real film grain boundaries are often much faster.", "definitions": "The migration barrier is the highest saddle of the lowest path found on which the guest can travel without end, over the defect's lowest form. The pair has to travel as a whole, so the vacancy must also get round the guest, or leave it and come back. A binding energy is positive where the two attract. The activation energies are the highest saddle over the lone guest on its site, with and without the cost of making the vacancy, and hold at low temperature while few guests are paired. But where a vacancy costs less than the binding energy, most guests on these sites are paired in equilibrium, so the one with equilibrium vacancies counts from the pair, and equals the migration barrier. Clusters aren't allowed for. A guest that prefers another sort of site has to pay that difference too. A removed host atom joins the host. A relaxation volume is by how much the defect would swell the crystal at a fixed shape (which the bulk modulus also assumes), and directions are on the conventional cell's three axes.", "known_errors": "Against measurements, the main method's activation energies were 7% off on average (0.23 eV, and at worst 32% too low, for Pt in Pt) for self-diffusion in 9 metals, and 6% off on average (0.22 eV, and at worst 17% too high, for Al in Zr) for 14 solutes in Ni, W, Ti and Zr. Differences between guests in one host were off by 0.28 eV, which is 74% of their mean size, and 10 of the 11 over 0.3 eV had the right sign. That misses our mark for the differences. The barrier wasn't checked apart from the other terms. In tests, a final mesh 1.6 times as dense moved 9 barriers by 0.01 eV on average (0.4% of their size, and 0.03 eV at most), and 21 vacancies' formation energies by 0.03 eV on average (1.4% of their size, and 0.13 eV at most). Cells of twice the size moved 14 barriers by 0.09 eV on average (3.0% of their size, and 0.39 eV at most), and 12 vacancies' formation energies by 0.07 eV on average (2.3% of their size, and 0.29 eV at most). VASP in our DFT code's place moved 7 barriers by 0.01 eV on average (0.3% of their size, and 0.02 eV at most), and 4 vacancies' formation energies by 0.01 eV on average (0.3% of their size, and 0.02 eV at most). The search can miss a lower path or form. Of 53 routes that a test searched again, twice as hard and with other potentials, 4 ended with a saddle or a resting form over 0.1 eV lower, and 2 with one that much higher, by up to 23% of the barrier. Binding energies are less sure in proportion. The denser mesh moved 7 of them by 0.03 eV on average (9% of their size, and 0.06 eV at most), and the larger cells moved 10 by 0.04 eV (10%, and 0.14 eV at most).", "host": {"name": "Zr", "structure": "hexagonal close-packed", "space_group": "P6_3/mmc (194)", "r²SCAN lattice constants, Å": [3.245, 3.245, 5.155], "r²SCAN bulk modulus, GPa": 95, "supercell": "96 sites, at least 12.98 Å from their images"}, "values": {"migration barrier, eV": {"r²SCAN": 1.0, "PBEsol": 0.83, "RPBE": 0.92, "optB86b-vdW": 0.83}, "vacancy's formation energy, eV": {"r²SCAN": 2.29, "PBEsol": 2.18, "RPBE": 2.05, "optB86b-vdW": 2.17}, "activation energy with equilibrium vacancies, eV": {"r²SCAN": 3.21, "PBEsol": 2.95, "RPBE": 2.9, "optB86b-vdW": 2.94}, "binding energy of the lowest pair, eV": {"r²SCAN": 0.09, "PBEsol": 0.06, "RPBE": 0.07, "optB86b-vdW": 0.06}, "activation energy at a fixed concentration of vacancies, eV": {"r²SCAN": 0.92, "PBEsol": 0.77, "RPBE": 0.85, "optB86b-vdW": 0.77}, "r²SCAN binding energy of a pair 5.16 Å apart, partly with the quicker settings, eV": 0.01, "the path's highest hop that moves the guest": {"in which": "the guest moves 3.47 Å", "its top over the lowest pair, eV": {"r²SCAN": 1.0, "PBEsol": 0.83, "RPBE": 0.92, "optB86b-vdW": 0.83}}, "directions": "That barrier is for travel within the (0 0 1) plane or any equivalent. A vacancy that goes further than 5.8 Å from the guest wasn't tried, and might open more directions at that barrier.", "migration barrier in all three dimensions (an upper bound), eV": {"r²SCAN": 1.2, "PBEsol": 1.06, "RPBE": 1.09, "optB86b-vdW": 1.05}, "agreement": "r²SCAN, PBEsol, RPBE and optB86b-vdW put the migration barrier from 0.83 to 1.00 eV, a spread of 17% of r²SCAN's value."}, "rates": {"about": "Each is log₁₀ of a rate in s⁻¹, as ν exp(−E/kT) with that functional's energy. ν is 1.5 THz, the frequency in a sine-shaped well of the limiting hop's r²SCAN height, length and mass. That leaves out the entropy and the number of equivalent hops, which can add two or more decades, and an error of 0.1 eV is 0.75 decades at 400 °C.", "one pair's passages over the highest saddle": {"100 °C": {"r²SCAN": -1.3, "PBEsol": 0.9, "RPBE": -0.2, "optB86b-vdW": 0.9}, "400 °C": {"r²SCAN": 4.7, "PBEsol": 5.9, "RPBE": 5.3, "optB86b-vdW": 5.9}, "800 °C": {"r²SCAN": 7.5, "PBEsol": 8.3, "RPBE": 7.9, "optB86b-vdW": 8.3}}, "one guest atom's, with equilibrium vacancies": {"100 °C": {"r²SCAN": -31.1, "PBEsol": -27.6, "RPBE": -27.0, "optB86b-vdW": -27.5}, "400 °C": {"r²SCAN": -11.8, "PBEsol": -9.9, "RPBE": -9.5, "optB86b-vdW": -9.8}, "800 °C": {"r²SCAN": -2.9, "PBEsol": -1.7, "RPBE": -1.4, "optB86b-vdW": -1.6}}}, "the lowest form, in r²SCAN": {"form": "The guest is on a site of Zr, 0.05 Å from its centre. Empty site: Zr (4.5 Å from the guest).", "guest's nearest atoms' distances, Å": {"Zr": [3.1, 3.11, 3.12, 3.13, 3.15, 3.15, 3.15, 3.17, 3.18, 3.18, 3.23, 3.23]}, "guest's moment, μB": 0.0, "relaxation volume, Å³": -16.2, "atoms around the guest (x y z from it, Å)": "Zr -0.04 1.77 2.55; Zr 1.52 -0.92 2.55; Zr -0.02 1.81 -2.54; Zr 1.56 -0.93 -2.55; Zr 3.15 -0.01 0.04; Zr -1.61 -0.93 -2.54; Zr -1.62 -0.93 2.54; Zr 1.57 2.75 0.05; Zr 1.54 -2.78 0.00; Zr -1.64 2.73 0.00; Zr -3.23 -0.01 -0.01; Zr -1.63 -2.79 -0.01"}, "the highest saddle, in r²SCAN": {"on a hop in which": "the guest moves 3.47 Å", "guest's nearest atoms' distances, Å": {"Zr": [2.72, 3.0, 3.01, 3.06, 3.06, 3.19, 3.48, 3.48]}, "guest's moment, μB": 0.0, "relaxation volume, Å³": -18.8, "atoms around the guest (x y z from it, Å)": "Zr 0.45 2.68 0.00; Zr 0.51 -1.44 -2.58; Zr 0.51 -1.44 2.59; Zr -1.08 1.41 -2.50; Zr -1.08 1.41 2.50; Zr 0.50 -3.15 0.00; Zr 2.06 1.39 -2.43; Zr 2.06 1.39 2.44"}, "path": {"about": "Energies here are r²SCAN's with the quicker settings, over form A, which is the lowest with the final ones. These hops can be repeated without end, and each round advances the guest by 2.81 Å along [1 2 0] on average.", "forms": {"A": {"energy, eV": 0.0, "form": "The guest is on a site of Zr, 0.05 Å from its centre. Empty site: Zr (4.5 Å from the guest)."}, "B": {"energy, eV": 0.1, "form": "The guest is on a site of Zr, 0.09 Å from its centre. Empty site: Zr (3.3 Å from the guest)."}, "C": {"energy, eV": 0.02, "form": "The guest is on a site of Zr, 0.11 Å from its centre. Empty site: Zr (3.4 Å from the guest)."}}, "hops": [{"from": "A", "to": "B", "in which": "an atom of Zr moves 3.26 Å", "top, eV": 0.74}, {"from": "B", "to": "C", "in which": "an atom of Zr moves 2.94 Å", "top, eV": 0.5}, {"from": "C", "to": "C", "in which": "the guest moves 3.47 Å", "top, eV": 1.01}, {"from": "C", "to": "B", "in which": "an atom of Zr moves 2.94 Å", "top, eV": 0.5}, {"from": "B", "to": "A", "in which": "an atom of Zr moves 3.26 Å", "top, eV": 0.74}]}, "run_times": ["r²SCAN relaxation of the perfect supercell, in our DFT code (96 atoms): 91 s on 16 vCPUs (AMD EPYC).", "r²SCAN single points at the full cutoff, on the fine mesh with a search for lower electronic states, and on the coarse mesh, in our DFT code, 8 runs (95 to 96 atoms): 557 to 1,466 s each on 16 vCPUs (AMD EPYC, Intel Xeon).", "single points in PBEsol, RPBE, optB86b-vdW, in our DFT code, 4 runs (95 to 96 atoms): 147 to 4,856 s each on 8 vCPUs (AMD EPYC, Intel Xeon).", "relaxations of a reference crystal or molecule in each functional, in our DFT code, 4 runs (1 to 2 atoms): 5 to 13 s each on 8 vCPUs (AMD EPYC).", "a search for forms and paths with the learned potential PET-MAD-S 1.6, which only proposes structures (95 atoms): 350 s on 8 vCPUs (Intel Xeon).", "a stretch of the search for the lowest path, which is many r²SCAN relaxations and elastic bands, in our DFT code (95 atoms): 2,983 s on 16 vCPUs (AMD EPYC).", "a search for single sites' forms with the learned potential PET-MAD-S 1.6, which only proposes structures, 2 runs (95 to 96 atoms): 64 to 129 s each on 4 vCPUs (AMD EPYC).", "r²SCAN relaxations of one site, in our DFT code, 2 runs (95 to 96 atoms): 86 to 195 s each on 8 vCPUs (AMD EPYC)."]}